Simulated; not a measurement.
{"material": "amorphous Sb₁₄Ge₁₂Ga₈Te₆₆", "nominal_atomic_percent": {"Ga": 8.0, "Ge": 12.0, "Sb": 14.0, "Te": 66.0}, "how_its_cells_were_made": "A learned potential (a NEP) cooled 6 melts of about 100 atoms (starting temperature 1200 K) at 0.7 K/ps, under 0.3 GPa, and another, PET-MAD, annealed them. VASP, in r²SCAN+rVV10 without spin, then relaxed each glass's atoms and volume at 0 K. The melts were cooled under a load, which was chosen to bring six trial glasses near their measured densities. So fast a quench leaves more disorder than a real glass has, and the composition may really crystallise or unmix.", "cell": "Number 2 of 6. One cell's values scatter about the glass's.", "atoms_in_the_cell": {"Ga": 8, "Ge": 12, "Sb": 14, "Te": 66}, "structure": {"method": "A learned potential's quench, last relaxed in r²SCAN+rVV10 by our DFT code.", "cubic_cell_side_angstrom": 14.981, "positions_angstrom": {"Ga": [[2.51, 2.46, 11.35], [11.08, 5.67, 0.67], [8.75, 13.35, 14.01], [4.88, 14.06, 12.08], [6.52, 10.14, 4.66], [9.85, 14.96, 2.49], [14.77, 11.31, 14.72], [7.44, 2.58, 5.14]], "Ge": [[13.97, 10.78, 9.34], [5.97, 11.58, 8.69], [3.61, 7.42, 9.84], [0.21, 8.1, 6.33], [8.41, 5.07, 13.26], [1.71, 13.92, 2.27], [4.28, 2.47, 6.03], [10.63, 3.97, 10.32], [14.72, 1.28, 14.67], [4.13, 10.32, 11.68], [7.33, 7.1, 1.52], [13.7, 0.71, 4.11]], "Sb": [[3.98, 5.9, 13.64], [4.03, 6.24, 3.67], [11.7, 4.2, 4.99], [10.74, 1.65, 14.25], [2.97, 5.34, 7.89], [12.62, 8.29, 5.3], [8.88, 13.19, 6.36], [13.74, 14.75, 11.3], [12.13, 0.78, 7.86], [8.26, 0.43, 9.76], [4.45, 13.28, 5.04], [9.74, 8.92, 14.09], [7.5, 5.95, 7.06], [0.46, 8.27, 1.99]], "Te": [[1.26, 0.42, 12.61], [2.28, 8.48, 11.93], [12.05, 11.08, 12.03], [4.97, 7.21, 6.67], [4.61, 10.75, 6.45], [5.48, 3.57, 14.35], [2.41, 5.91, 1.33], [13.76, 10.44, 3.12], [3.47, 12.51, 10.37], [9.51, 0.97, 4.99], [12.24, 13.68, 5.07], [14.49, 14.07, 8.7], [7.02, 12.68, 3.98], [1.73, 4.78, 12.3], [2.13, 8.41, 4.46], [11.3, 13.57, 13.45], [10.92, 6.25, 13.11], [1.14, 10.03, 7.83], [8.03, 0.37, 0.59], [9.14, 2.49, 12.09], [8.48, 11.33, 0.68], [9.71, 2.77, 8.1], [9.91, 7.58, 2.14], [7.1, 7.7, 13.95], [3.14, 11.83, 2.89], [6.39, 3.25, 7.55], [12.79, 9.74, 0.52], [3.21, 0.68, 7.66], [5.44, 10.75, 13.93], [2.41, 4.08, 5.23], [4.98, 1.61, 11.5], [14.33, 13.64, 1.09], [8.56, 8.86, 5.65], [5.75, 9.07, 10.05], [10.37, 13.66, 9.16], [5.39, 1.51, 3.89], [13.17, 3.16, 13.5], [4.07, 13.14, 14.38], [7.38, 13.21, 11.72], [13.81, 2.58, 6.01], [5.12, 5.3, 10.87], [14.43, 12.01, 5.92], [12.25, 10.66, 7.17], [1.19, 14.89, 4.63], [7.85, 5.84, 10.67], [14.83, 11.83, 12.16], [13.77, 5.81, 3.81], [1.23, 2.66, 1.32], [12.0, 1.76, 2.25], [0.19, 6.0, 7.85], [12.98, 2.42, 10.09], [10.44, 12.37, 2.56], [11.6, 6.16, 7.09], [8.52, 10.58, 7.83], [8.16, 5.05, 4.49], [1.97, 10.02, 0.38], [5.52, 8.81, 2.57], [13.24, 8.45, 10.64], [9.23, 9.94, 11.4], [1.52, 2.49, 8.87], [3.17, 0.73, 0.94], [6.61, 14.36, 7.58], [10.63, 8.06, 9.84], [6.26, 4.64, 1.85], [9.67, 3.53, 1.17], [13.59, 5.03, 1.04]]}}, "density": {"method": "The volume that VASP's r²SCAN+rVV10 gave after the learned potential's quench.", "known_error": "It was about 4% under the measured density in 32 chalcogenide glasses and films.", "g_per_cm3": 5.71}, "thermal_conductivity": {"method": "Calculated by the harmonic theory of Allen and Feldman, in r²SCAN+rVV10 without spin, by our plane-wave PAW DFT code. That relaxed the cell's atoms again at its volume, to 0.003 eV/Å, and found its force constants by perturbation theory, at 420 eV and Γ. They were interpolated to 4×4×4 wavevectors. The long-ranged forces of the Born charges are left out in this cell, where the filled and empty levels at that k-point, which may be a defect's, lie within 0.5 eV, and the levels there are smeared by 0.05 eV. A mode's diffusivity sums its couplings to the others by the heat flux, and we gave that sum's delta function a Gaussian's standard deviation of 0.29 meV, which is four spacings of the lower half of the modes. The modes have Bose–Einstein statistics, and the structure is frozen at every temperature. Anharmonicity, the long free paths of sound waves, any electrons' heat and a film's interfaces are left out.", "known_error": "It usually reads low, and it failed its check on changes. For about 35 chalcogenide glasses and films at room temperature, it gave a median of about 0.75 of the measured value, and 0.6 to 1.15 for eight in ten. Most bulk selenides read about 0.7, as did Ge₂Sb₂Te₅, the best-measured film, while one laboratory's films and two Te-rich glasses mostly read high. It followed the changes among bulk Ge–Ga–Se glasses, but among like tellurides it did worse than assuming none. Other temperatures are unchecked, and many such glasses soften or crystallise below 600 K.", "at_300_k_w_per_m_k": 0.148, "along_x_y_and_z_at_300_k_w_per_m_k": [0.127, 0.155, 0.162], "by_temperature_w_per_m_k": {"100 K": 0.139, "150 K": 0.144, "200 K": 0.146, "250 K": 0.147, "300 K": 0.148, "400 K": 0.148, "500 K": 0.149, "600 K": 0.149}}, "run_times": ["r²SCAN+rVV10 relaxation, perturbation theory and Allen–Feldman sums in our DFT code (100 atoms): 5,017 s on 16 vCPUs (AMD EPYC)."]}